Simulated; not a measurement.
{"formula": "CaN", "space_group": "C2/m", "property": "lattice thermal conductivity", "of": {"temperature_K": 300}, "method": {"name": "the phonons' Boltzmann equation with three-phonon, four-phonon and isotope scattering but none by spins, and wave-like tunnelling between branches, on forces from r²SCAN", "program": "The DFT code, and phono3py 4.13, with our own scripts for the force constants, the four-phonon rates and the isotopes' scattering", "known_error": "In our test of r²SCAN near 300 K on 44 crystals that are bonded in three dimensions, it lay typically 13% above single crystals' measured values and 50% above polycrystals', and one in ten was off by a factor of 2. None of those was a metal or a magnet, or held hydrogen. Our first tests had four-phonon rates from the quartic constants alone. With this record's method, on r²SCAN's or r²SCAN+rVV10's forces from the DFT code, 68 crystals' conductivities near 300 K lay a median of 12% above their measured values, and missed them by a factor of 1.3 on average. Most of those have no molecular ion."}, "notes": ["The conductivity is a mean over directions, for the perfect lattice as it is at 0 K, whether or not that survives to this temperature.", "The strongest bonds set the cubic forces' share, which says little of a loosely held atom.", "The carriers' medians are weighted by the heat that each mode carries, and that of the free path needn't be the product of the other two. These medians follow whichever modes still carry the heat, so more scattering can raise them.", "The carriers' speed along a direction is only its part that way, and the figures that name no direction are of the mean.", "Branches are counted from the lowest at each wavevector.", "The phonons' mesh has 1,350 wavevectors, and a listed mode's share of the heat is that of all its equivalent wavevectors together. The modes nearest Γ also stand for the longer waves that the mesh misses, so their shares, and those of the lowest frequencies, depend on the mesh.", "Tunnelling between branches is in the conductivity, and is left out of the shares of the heat and of the medians.", "An element's sites are numbered in the order in which the structure lists them.", "The heat capacity and the diffusivity too are the vibrations' alone.", "Wavevectors q are in the reciprocal axes of the conventional cell.", "The remaining notes are on the crystal's structure and ground state.", "r²SCAN can choose the wrong magnetic order, or give one to a crystal that really has none."], "caution": "Some of these results are doubtful; see the notes after them.", "structure": {"cell": {"a": 12.659, "b": 3.552, "c": 6.264, "beta": 94.73}, "sites": [["Ca", "4i", 0.1455, 0, 0.4135], ["Ca", "4i", 0.3414, 0, 0.1143], ["N", "4i", 0.2589, 0, 0.7522], ["N", "4i", 0.4761, 0, 0.4093]], "relaxed_in": "r²SCAN", "starting_structure": "a guess, made by putting other elements into another crystal's structure, and relaxing or resizing it with learned potentials"}, "values": {"conductivity_W_per_m_K": 7.0, "conductivity_by_axis_W_per_m_K": {"a": 4.4, "b": 9.8, "c": 6.6}, "principal_conductivities_W_per_m_K": [4.0, 7.1, 9.8], "isotopically_pure_conductivity_W_per_m_K": 7.0, "conductivity_in_100_nm_grains_W_per_m_K": 5.3, "conductivity_by_axis_within_one_100_nm_grain_W_per_m_K": {"a": 3.1, "b": 7.8, "c": 4.8}, "frequency_below_which_heat_is_carried_in_100_nm_grains_cm-1": {"50%": 117, "90%": 262}, "percent_of_heat_by_the_lowest_three_branches_in_100_nm_grains": 65, "lattice_thermal_diffusivity_mm2_per_s": 3.6, "isochoric_heat_capacity_MJ_per_m3_K": 1.95, "heat_carriers": {"median_free_path_nm": 18, "median_speed_km_per_s": 3.5, "median_lifetime_ps": 4.8, "percent_of_heat_capacity_that_carries_half_the_heat": 2.6}, "heat_carriers_along_the_best_direction": {"median_speed_km_per_s": 2.7, "median_lifetime_ps": 3.7, "percent_of_heat_capacity_that_carries_half_the_heat": 2.9}, "heat_carriers_along_the_worst_direction": {"median_speed_km_per_s": 2.2, "median_lifetime_ps": 7.4, "percent_of_heat_capacity_that_carries_half_the_heat": 0.76}, "frequency_below_which_heat_is_carried_cm-1": {"50%": 95, "90%": 236}, "percent_of_heat_by_frequency_cm-1": {"0 to 50": 22, "50 to 100": 31, "100 to 150": 20, "150 to 200": 13, "200 to 250": 5, "250 to 300": 4, "300 to 350": 1, "over 350": 5}, "percent_of_heat_by_branch": {"1": 19, "2": 29, "3": 25, "4": 5, "5": 3, "6": 3, "7 to 24": 16}, "modes_that_carry_the_most_heat": [{"branch": 3, "at": "q = (1/5, 0, 0)", "equivalent_wavevectors": 2, "frequency_cm-1": 34, "speed_km_per_s": 6.6, "lifetime_ps": 45, "percent_of_heat": 2.1}, {"branch": 3, "at": "q = (0, 1/15, 0)", "equivalent_wavevectors": 2, "frequency_cm-1": 43, "speed_km_per_s": 6.8, "lifetime_ps": 29, "percent_of_heat": 1.8}, {"branch": 3, "at": "q = (0, 1/15, 1/9)", "equivalent_wavevectors": 4, "frequency_cm-1": 59, "speed_km_per_s": 6.6, "lifetime_ps": 18, "percent_of_heat": 1.7}, {"branch": 2, "at": "q = (0, 0, 1/9)", "equivalent_wavevectors": 2, "frequency_cm-1": 24, "speed_km_per_s": 4.1, "lifetime_ps": 79, "percent_of_heat": 1.6}, {"branch": 2, "at": "q = (1/5, 1/15, 0)", "equivalent_wavevectors": 4, "frequency_cm-1": 36, "speed_km_per_s": 4.8, "lifetime_ps": 32, "percent_of_heat": 1.6}, {"branch": 2, "at": "q = (0, 1/15, 0)", "equivalent_wavevectors": 2, "frequency_cm-1": 26, "speed_km_per_s": 4.2, "lifetime_ps": 62, "percent_of_heat": 1.5}, {"branch": 3, "at": "q = (0, 0, 1/9)", "equivalent_wavevectors": 2, "frequency_cm-1": 44, "speed_km_per_s": 7.6, "lifetime_ps": 15, "percent_of_heat": 1.1}, {"branch": 1, "at": "q = (1/5, 1/15, 0)", "equivalent_wavevectors": 4, "frequency_cm-1": 30, "speed_km_per_s": 3.8, "lifetime_ps": 31, "percent_of_heat": 0.9}], "heat_capacity_weighted_anharmonic_linewidth_percent_of_frequency": 1.7, "cubic_forces_at_classical_thermal_displacements_percent_of_harmonic": 20, "four_phonon_percent_of_heat_carrying_phonons_scattering": 4, "tunnelling_percent_of_conductivity": 3}, "ground_state": {"method": "r²SCAN", "program": "dft", "energy_above_hull_meV_per_atom": 0, "magnetic_order": "antiferromagnetic"}, "notes_on_the_results": {"notes": ["The force constants were fitted to the forces in 86 randomly displaced supercells, without the long-range forces of Born charges, which couldn't be calculated.", "The isotopes' scattering is by Tamura's formula, with each atom's density of modes from our own sum over 41,666 wavevectors, in place of phono3py's widths.", "The four-phonon rates are our own sum of the golden rule. Beside the quartic constants, their amplitude has the cubic ones in second order, which cancel much of the quartic term where stiff bonds swing.", "Resonances, which the three-phonon rates already count, are subtracted from the four-phonon ones, and a rate that then falls below zero is set to zero.", "The direction of the lowest principal value lies 20° from a.", "The forces are those of the antiferromagnetic state that was calculated, at 0 K. Its spins then have less symmetry than the crystal, so the fit averages the force constants over their domains, and misses the harmonic forces by 1.4%. Heat that the spins carry is left out, and so is their scattering of phonons. That scattering would lower the lattice's part, above all where the spins are disordered. In our test at 300 K, MnF₂, MnO and MnTe, and NiO and Fe₂O₃ with a U, came out at 0.7 to 1.4 times their measured conductivities, but Cr₂O₃ at 3.4 times.", "The conductivity would be 5% higher without four-phonon scattering, and 2% lower in the relaxation-time approximation.", "Our own correction for the longest sound waves, which phono3py's mesh samples poorly, gives 8% of the conductivity.", "The grains' walls are taken to scatter every phonon. The conductivity in grains includes 0.21 W/(m K) of tunnelling, which was calculated again with the walls' scattering added to the modes' widths. The values by axis within one grain include tunnelling.", "Tunnelling isn't calculated again for the mean values without four-phonon scattering and with one isotope of each element, but is held at 0.21 W/(m K).", "By the fitted force constants, the lowest optical mode at Γ is 159 cm⁻¹, moving the atoms mostly along b, with 67% of its kinetic energy on Ca (48% on Ca2 and 19% on Ca1) and 33% on N (31% on N2); and the lowest mode of the waves that double the cell, at the zone-boundary point q = (1, 0, 0), is 58 cm⁻¹, moving the atoms mostly along b, with 85% of its kinetic energy on Ca (50% on Ca2 and 35% on Ca1) and 15% on N (15% on N1). A mode can be low because its atoms are heavy, so these shares needn't show which atom is held most loosely.", "A separate calculation of its harmonic spectrum, by frozen waves, found no imaginary mode at its own wavevectors.", "The remaining notes are on the crystal's structure and ground state.", "Where a spin is spread over several atoms, as here, the gap in r²SCAN was typically about half of HSE06's in our tests."]}, "run_times": {"this_property": ["Drawing of randomly displaced supercells: 2 s on 4 vCPUs (Intel Xeon).", "r²SCAN single point, 90 runs (spin-polarised): from 16 s (64 atoms, 2×2×2 k-mesh) to 87 s (80 atoms, 16 k-points) on 16 vCPUs (AMD EPYC), summing to 52 min.", "PBEsol single point (16 atoms, 36 k-points, spin-polarised): 11 s on 4 vCPUs (AMD EPYC).", "PBEsol single point (16 atoms, 150 k-points, spin-polarised): 13 s on 16 vCPUs (AMD EPYC).", "PBEsol relaxation, 2 runs (16 atoms, spin-polarised): 12 s (64 k-points, 6 steps) and 22 s (150 k-points, 3 steps) on 16 vCPUs (AMD EPYC).", "PBEsol single point with band energies, 3 runs (16 atoms, 150 k-points, spin-polarised): from 14 s (bands at 15 k-points) to 24 s (bands at 260 k-points) on 16 vCPUs (AMD EPYC), summing to 54 s.", "phono3py and our own script, phonon Boltzmann transport with three-phonon scattering and randomly sampled four-phonon processes, after a fit of force constants to given forces (8 atoms, 1,350 three-phonon q-points): 26 min on 16 vCPUs (AMD EPYC).", "Together these used 21 vCPU-hours."]}}